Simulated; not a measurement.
{"formula": "Sr3Cu2Fe2O5S2", "space_group": "I4/mmm", "property": "electronic permittivity and Born charges", "method": {"name": "HSE06 perturbation theory, with the ions held, on the structure from r²SCAN, in its magnetic order and averaged over that order's domains", "program": "dft", "known_error": "In our tests of HSE06 on 15 magnetic insulators, beside four in which it gave no value or didn't finish, the electronic permittivity was typically 6% from the measured one, and no crystal's mean error was much over 10%, except in two compounds of Eu, whose values were 20 and 51% too high."}, "notes": ["The structure's stability wasn't tested in HSE06.", "The remaining notes are on the crystal's structure and ground state.", "r²SCAN can choose the wrong magnetic order, or give one to a crystal that really has none."], "caution": "Some of these results are doubtful; see the notes after them.", "structure": {"cell": {"a": 3.901, "c": 26.477}, "sites": [["Sr", "2a", 0, 0, 0], ["Sr", "4e", 0, 0, 0.1414], ["Cu", "4d", 0, 0.5, 0.25], ["Fe", "4e", 0, 0, 0.4291], ["O", "2b", 0, 0, 0.5], ["O", "8g", 0, 0.5, 0.0811], ["S", "4e", 0, 0, 0.3028]], "relaxed_in": "r²SCAN", "starting_structure": "a calculated one from the Materials Project"}, "values": {"electronic_permittivity": null, "refractive_index": null, "principal_refractive_indices": null, "birefringence": null, "reflectance_below_the_gap": null, "electronic_polarisability_Å3_per_formula_unit": null, "electronic_permittivity_tensor": null, "born_charges_e": null}, "ground_state": {"method": "r²SCAN", "program": "dft", "energy_above_hull_meV_per_atom": 0, "magnetic_order": "antiferromagnetic"}, "notes_on_the_results": {"notes": ["The numbers that follow are only as calculated, and are too unsure to count as results. The response to a field didn't converge with the k-points of our usual mesh, and a run on a finer one gave no result.", "Electronic permittivity ε∞, with the ions held: 5.49 in the plane of a and b and 5.14 along c, with a mean of 5.38. Well below the gap and above the vibrations, the mean gives a refractive index of 2.319, and the birefringence is 0.076, with the lower index for a field along c.", "Born charges in e, as means over directions, with their range over an element's sites: Sr +2.61 to +2.64, Cu +0.80, Fe +3.98, O −2.73 to −2.38, S −2.08.", "Where the gap without exact exchange is narrow or closed, as it is here, HSE06's electronic permittivity can be far off.", "The remaining notes are on the crystal's structure and ground state.", "Without a U, the gap in r²SCAN of a compound with moments on an open d shell can be several times too narrow."]}, "run_times": {"this_property": ["HSE06 single point (28 atoms, 20 k-points, spin-polarised): 99 s on 16 vCPUs (AMD EPYC).", "HSE06 DFPT permittivity and Born charges with their ground state (28 atoms, 20 k-points, spin-polarised): 42 min on 32 vCPUs (AMD EPYC).", "PBEsol+U single point (28 atoms, 20 k-points, spin-polarised): 28 s on 4 vCPUs (AMD EPYC).", "PBEsol+U single point (28 atoms, 100 k-points, spin-polarised): 22 s on 16 vCPUs (AMD EPYC).", "PBEsol+U single point with band energies, 2 runs (28 atoms, 100 k-points, spin-polarised): 39 s (bands at 29 k-points) and 56 s (bands at 78 k-points) on 16 vCPUs (AMD EPYC).", "HSE06 DFPT permittivity and Born charges with their ground state, unfinished (28 atoms, 100 k-points, spin-polarised): 11 h on 32 vCPUs (AMD EPYC).", "Together these used 380 vCPU-hours."]}}